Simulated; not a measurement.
{"formula": "Sc4NiC2", "space_group": "Cmcm", "property": "plasma frequency and Fermi velocity", "method": {"name": "r²SCAN", "program": "The DFT code and BoltzTraP2 26.3.1", "known_error": "In our tests on 28 metals, its plasma frequencies missed the measured ones by 13% in the median and were mostly too high, most of all in the magnets Fe and FeSn, at 1.7 and 2.6 times the measured."}, "notes": ["BoltzTraP2 interpolated the bands from 486 irreducible k-points. The sums over the Fermi surface are at 300 K, without spin–orbit coupling. The plasma frequency is Drude's, unscreened. All electrons are taken to have one mean free path λ, which isn't calculated. Correlations that make electrons heavier are left out.", "These are the figures of the magnetic order that is given, and can change much with that order.", "The remaining notes are on the crystal's structure and ground state.", "r²SCAN can give a metal moments that are too large, or that the real one lacks, and can choose the wrong order."], "caution": "The crystal's structure or ground state is in some doubt; see the notes after the results.", "structure": {"cell": {"a": 3.381, "b": 10.995, "c": 11.751}, "sites": [["Sc", "4a", 0, 0, 0], ["Sc", "4c", 0, 0.4444, 0.25], ["Sc", "8f", 0, 0.2669, 0.6055], ["Ni", "4c", 0, 0.1199, 0.25], ["C", "8f", 0, 0.366, 0.0667]], "relaxed_in": "r²SCAN", "starting_structure": "a calculated one from the Alexandria database"}, "values": {"plasma_frequency_eV": 2.4, "rms_fermi_velocity_1e5_m_per_s": 2.42, "resistivity_times_mean_free_path_1e-16_ohm_m2": 25.2, "lowest_plasma_frequency_eV": 1.55, "highest_plasma_frequency_eV": 3.41, "resistivity_times_mean_free_path_along_best_axis_1e-16_ohm_m2": 16.6, "resistivity_times_mean_free_path_along_worst_axis_1e-16_ohm_m2": 37.3, "spin_polarisation_of_current_percent": -8}, "ground_state": {"method": "r²SCAN", "program": "dft", "energy_above_hull_meV_per_atom": 108, "magnetic_order": "ferromagnetic", "kind_of_order_is_decided_in_this_method": false}, "notes_on_the_results": {"notes": ["The plasma frequency is 3.41 eV along a, 1.78 along c and 1.55 along b, with a root mean square of 2.40.", "The resistivity times λ is 16.6 × 10⁻¹⁶ Ω m² along a, 31.1 along c and 37.3 along b, with a harmonic mean of 25.2.", "The mean plasma frequency is 1.63 eV for the majority spin and 1.76 eV for the minority spin, which add in squares. In these sums the two spins have 0.48 and 0.10 states per eV and atom, with root-mean-square velocities of 1.81 and 4.21 × 10⁵ m/s. With one relaxation time, the current's spin polarisation is 8%, in favour of the minority spin.", "The remaining notes are on the crystal's structure and ground state.", "The magnetic order is undecided, since the lowest states are too close to rank with confidence."]}, "run_times": {"this_property": ["r²SCAN single point with band energies, 5 runs (14 atoms, 600 k-points, spin-polarised): from 29 s (bands at 90 k-points) to 1.9 min (bands at 320 k-points) on 16 vCPUs, summing to 6.3 min.", "BoltzTraP2, band interpolation and Boltzmann transport, 3 runs (14 atoms, 13 bands): from 5 s (90 irreducible k-points) to 7 s (486 irreducible k-points) on 4 vCPUs (AMD EPYC), summing to 18 s.", "Together these used 1.7 vCPU-hours."]}}